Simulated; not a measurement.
{"formula": "RbNa2BS3", "space_group": "Pmmn", "property": "spin–orbit splittings at the band edges", "method": {"name": "r²SCAN with spin–orbit coupling", "program": "dft", "known_error": "In our tests on 11 semiconductors with no atom heavier than tellurium, r²SCAN's split-off energies were typically 5% under the measured ones (in Carrier and Wei, arXiv:cond-mat/0403409), while its gaps are usually too narrow, and its spin splittings have had only one test against measurement (Sakano et al., arXiv:1205.3005)."}, "notes": ["The bands, and so the gap, were made self-consistent with spin–orbit coupling, with no atom moved.", "The crystal has an inversion, which with time reversal keeps every level twofold, so no band's spins are split.", "Coordinates of k are in the reciprocal axes of the conventional cell.", "The remaining notes are on the crystal's structure and ground state.", "The gap in r²SCAN+rVV10 is typically 20 to 30% too narrow, by our tests."], "values": {"r²SCAN_gap_without_the_coupling_eV": 2.85, "r²SCAN_gap_with_the_coupling_eV": 2.85, "valence_top_at": "zone-boundary point k = (0, 0, 0.5)", "conduction_bottom_at": "near k = (0, 0.17, 0)", "valence_spin_splitting_meV": 0, "valence_spin_splitting_coefficient_α_eV_Å": 0, "conduction_spin_splitting_meV": 0, "conduction_spin_splitting_coefficient_α_eV_Å": 0}, "structure": {"origin_choice": 2, "cell": {"a": 6.878, "b": 7.256, "c": 6.741}, "sites": [["Rb", "2a", 0.25, 0.25, 0.0807], ["Na", "4e", 0.25, 0.53, 0.6203], ["B", "2b", 0.25, 0.75, 0.2201], ["S", "2b", 0.25, 0.75, 0.9511], ["S", "4f", 0.5219, 0.25, 0.6393]], "relaxed_in": "r²SCAN+rVV10", "starting_structure": "a calculated one, made by putting other elements into a structure from the Materials Project or the Crystallography Open Database and relaxing it with the learned potential PET-OMat"}, "ground_state": {"method": "r²SCAN+rVV10", "program": "dft", "energy_above_hull_meV_per_atom": 12, "magnetic_order": "none"}, "notes_on_the_results": {"notes": ["Without the coupling, neither edge is a threefold level that lies clear of the other bands, so no split-off energy is given."]}, "run_times": {"this_property": ["r²SCAN single point, 2 runs (14 atoms): 5 s (36 k-points) and 13 s (108 k-points) on 4 vCPUs.", "r²SCAN single point with band energies (14 atoms, 36 k-points, bands at 67 k-points): 8 s on 16 vCPUs (Intel Xeon).", "r²SCAN single point with band energies, 3 runs (14 atoms, 36 k-points): from 5 s (bands at 6 k-points) to 7 s (bands at 27 k-points) on 4 vCPUs (AMD EPYC), summing to 19 s.", "r²SCAN+SOC single point with band energies (14 atoms, 36 k-points, with a search for the band edges over many further k-points): 9 s on 16 vCPUs (Intel Xeon).", "Together these used 7.0 vCPU-minutes."]}}